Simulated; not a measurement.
{"formula": "Ca8Zn2Ga", "space_group": "Cm", "property": "magnetic ground state among collinear orders", "method": {"name": "r²SCAN", "program": "dft", "known_error": "On metals with no moment on V to Ni or in an f shell in our tests, it told rightly whether a magnet has a net moment or is an antiferromagnet in 4 of 7, gave moments to 7 of 18 that have no magnetic order, and made weak magnets' moments several times too large. Its competing phases and elements may have used any of our builds. Put on one zero, their energies agreed within 0.13 meV per atom in nine of ten, but about one magnetic run in fifty ended in another state."}, "notes": ["The moments are spins alone, and a site's is that within a sphere whose radius is about 0.4 of its atom's shortest bond."], "caution": "Some of these results are doubtful; see the notes after them.", "values": {"magnetic_order": "ferromagnetic", "kind_of_order_is_decided_in_this_method": false, "net_moment_μB_per_formula_unit": 0.43, "magnetisation_T": 0.013, "site_moments_μB": {"Zn": 0.13, "Ga": 0.12}, "spin_polarisation_at_fermi_level_percent": -20, "list_of_orders": [{"order": "parallel spins", "energy_meV_per_magnetic_atom": 0}, {"order": "no moments", "energy_meV_per_magnetic_atom": 11.8}]}, "structure": {"cell": {"a": 9.206, "b": 13.856, "c": 6.141, "beta": 108.5}, "sites": [["Ca", "2a", 0, 0, 0], ["Ca", "2a", 0.2788, 0, 0.6202], ["Ca", "4b", 0.1315, 0.2824, 0.8018], ["Ca", "4b", 0.3416, 0.371, 0.3902], ["Ca", "4b", 0.4343, 0.1301, 0.1943], ["Zn", "4b", 0.1448, 0.1871, 0.3173], ["Ga", "2a", 0.635, 0, 0.962]], "relaxed_in": "r²SCAN", "starting_structure": "a calculated one from the Alexandria database"}, "ground_state": {"method": "r²SCAN", "program": "dft", "energy_above_hull_meV_per_atom": 86}, "notes_on_the_results": {"notes": ["By their coarse meshes of k-points, the list's energies can be several meV off.", "The polarisation is averaged over about 0.1 eV, and is negative since it favours the minority spin.", "The magnetic order is undecided, since a rougher run with opposed spins, which are slight within the atomic spheres, ended near or below parallel spins and wasn't followed up. The values are for the lowest of the other states. DFT often gives a metal weak moments that the real one lacks, so this one's may not be real.", "No state is clearly lower than this one, of those found from seven collinear starts. The list's distances and energies, per Zn, are from rougher runs with fewer k-points, on the structure relaxed from parallel spins. With the full k-points, and relaxed only where that promised a gain, the best other state lies 11.9 meV per Zn higher. One rougher run, whose opposed spins are slight within the atomic spheres, ended 0.2 meV per Zn above parallel spins, and isn't counted among the other states. So parallel spins may lead by less or not at all."]}}